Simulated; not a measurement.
{"material": "amorphous SiO₂/largely crystalline HfO₂ with an oxide layer of 50% P and 50% Tc", "family": "dipole layers between amorphous silica and largely crystalline hafnia", "design": {"dopant": "P", "codopant": "Tc", "share": 50}, "added_cations_1e14_per_cm2": {"P": 3.63, "Tc": 3.63}, "method": "Learned potentials made this structure. NEP89 quenched the two films, and PET-MAD relaxed them, and then, with every mass set to 25 u, melted the middle of the stack at 5000 K, held it at 3200 K for 4.5 ps, cooled it to 1400 K in 9 ps and then to 100 K, and relaxed it. r²SCAN at 500 eV (PAW, Γ point, dipole correction) then relaxed it for up to 12 steps, towards 0.12 eV/Å. Atoms tagged 0 stayed where the potentials put them, and those tagged 2 moved as one body. The undoped stacks' and crystalline oxides' values were calculated beforehand in the DFT code, with the same PAW files. A threshold shift is the vacuum step of a blank, which is the same stack with a layer of HfO₂, less this stack's. In trials with P alone, no chain of bonds joined the silica to the hafnia in 3 of 16 cells. The shift of such a cell is that of two separate faces with the oxide between them, and not of a bonded gate stack. In trials with Tc alone, no chain of bonds joined the silica to the hafnia in 8 of 11 cells. The shift of such a cell is that of two separate faces with the oxide between them, and not of a bonded gate stack.", "check_against_measurements": "This method missed its check: for six elements, differences between mean shifts were 0.32 V off, where 0.25 was allowed and predicting no change gives 0.44. That supports a large change's direction, and not its size. The other quantities are unchecked. No measured shift was compared for P. No measured shift was compared for Tc.", "limits": "There is no silicon channel, gate metal or fixed charge, and the layer was put at the interface by hand. The potentials have no explicit long-range electrostatics. PET-MAD's energies favour large dipoles more than r²SCAN's do, so it probably exaggerates differences between layers. The slab's free faces can set its gap. The melt's height is fixed by an assumed volume for each oxide, which the added thickness mostly repeats.", "note": "This is one small glass. Its step scatters from glass to glass by 0.6 to 1.2 V, depending on the layer, so only the mean of many is a prediction. A state's shares are as the DFT code divides it among the atoms, and another division would give other shares.", "zero_of_the_shifts": "The blank only adds HfO₂ to HfO₂, which should shift nothing, yet its vacuum step lies 0.26 ± 0.05 V from that of the stack with no layer, for an unknown cause. So the zero of these shifts is unsure by about that much, and those from the blank were mostly more negative than the measured ones.", "r2SCAN": {"vacuum_step_hafnia_less_silica_eV": -1.704, "slab_gap_eV": 1.703, "highest_filled_state_shares": {"O": 0.94, "Si": 0.0, "Hf": 0.06, "P": 0.0, "Tc": 0.0}, "lowest_empty_state_shares": {"O": 0.49, "Si": 0.0, "Hf": 0.02, "P": 0.0, "Tc": 0.48}, "threshold_shift_V": 0.533, "largest_force_left_eV_per_angstrom": 0.072, "dopants": {"P": {"effective_coordination_number": 3.85, "oxygen_bond_angstrom": 1.536, "share_of_its_oxygens_on_Si": 0.0, "share_of_its_oxygens_on_Hf": 0.62}, "Tc": {"effective_coordination_number": 3.82, "oxygen_bond_angstrom": 1.715, "share_of_its_oxygens_on_Si": 0.0, "share_of_its_oxygens_on_Hf": 0.33}}, "Si_O_Si_bridges": 47, "oxygens_on_one_Si": 2, "O_O_bonds": 0}, "structure_from_the_learned_potentials": {"cell_angstrom": [10.5, 10.5, 31.0], "elements": "O O O O O Si Si O O O O O O O Si O O Si O O O Si Si Si Si O O Si O O O Si O Si O O O O O O O Si O O O Si O Si O O Si Si O O Si O Si O O Si Si O O O Si O Si O O Si O Si Hf Hf Hf Hf Hf O O O O Hf O O Hf O Hf Hf Hf O O O O Hf O Hf O O O O O O O O O O O O O O O Hf Hf O Hf O Hf O O O Hf O Hf O O O O Hf O Hf O Hf Hf Hf O O O O O O O O O Hf O P O P O O Tc O O O O P Tc O O O O O P O O O O O O O O O O Tc O Tc", "tags": "11101111001111100001111010001011000001101101100001000001001011000110000121212121212221212211122211122221221121121221221211112211111121221221221111111111111111111111111111111111", "positions_angstrom": [[2.639, 8.161, 12.496], [2.474, 7.344, 10.05], [2.195, 4.534, 9.777], [6.349, 4.383, 5.548], [6.992, 9.055, 8.976], [3.108, 6.971, 11.502], [1.887, 4.291, 11.335], [4.721, 6.827, 11.38], [3.03, 7.819, 5.9], [0.044, 4.913, 8.279], [10.399, 0.32, 9.678], [8.114, 3.246, 11.859], [10.218, 3.663, 18.454], [7.007, 5.378, 11.201], [1.942, 9.556, 12.022], [4.617, 9.996, 6.069], [5.6, 1.878, 5.554], [1.66, 4.864, 8.335], [2.139, 3.711, 7.303], [2.468, 5.598, 12.08], [7.158, 7.915, 11.276], [6.792, 3.795, 11.104], [2.467, 8.761, 9.234], [7.954, 4.515, 5.812], [6.213, 6.693, 10.772], [3.749, 8.804, 8.249], [10.024, 2.492, 7.234], [2.183, 3.877, 5.682], [6.643, 3.121, 9.618], [4.959, 3.397, 7.628], [0.304, 9.534, 11.94], [9.598, 3.046, 11.259], [3.728, 3.622, 5.252], [8.817, 10.15, 5.949], [9.662, 0.844, 5.217], [1.021, 2.878, 5.086], [1.15, 9.013, 8.247], [5.381, 3.569, 11.844], [6.224, 6.597, 9.145], [2.187, 6.271, 7.74], [0.292, 4.103, 11.646], [4.252, 2.429, 11.613], [5.723, 0.973, 8.027], [9.378, 8.45, 9.654], [2.493, 9.838, 10.48], [6.803, 7.678, 8.099], [1.872, 5.429, 5.273], [10.202, 9.527, 8.731], [5.679, 7.827, 6.93], [4.383, 1.561, 12.967], [5.149, 3.364, 6.0], [10.038, 2.383, 5.606], [9.385, 9.998, 7.45], [8.171, 4.303, 7.428], [5.798, 0.552, 6.445], [4.437, 1.919, 10.06], [9.48, 3.697, 8.176], [8.848, 3.365, 5.066], [10.121, 1.634, 11.841], [4.233, 8.568, 6.735], [7.938, 8.938, 10.304], [9.368, 3.1, 9.66], [7.244, 10.468, 6.065], [8.555, 5.945, 5.296], [9.135, 7.288, 6.015], [2.723, 2.965, 11.652], [5.426, 2.361, 8.831], [8.223, 7.359, 7.374], [0.26, 7.228, 6.193], [1.817, 6.752, 6.228], [8.934, 8.699, 5.214], [9.901, 0.172, 11.22], [0.983, 1.308, 25.498], [5.137, 4.714, 21.828], [3.577, 3.058, 24.413], [0.044, 8.38, 21.783], [8.826, 6.558, 24.389], [3.759, 3.031, 22.303], [2.461, 4.807, 24.117], [6.365, 6.451, 22.086], [7.706, 4.809, 24.105], [2.963, 1.467, 14.352], [4.948, 3.062, 25.886], [7.39, 10.052, 25.923], [6.242, 1.306, 25.509], [9.389, 3.004, 22.333], [3.578, 6.56, 24.41], [10.328, 4.844, 21.894], [8.824, 10.058, 24.388], [2.134, 3.056, 25.934], [0.975, 1.297, 15.284], [3.822, 6.718, 22.189], [3.663, 6.674, 18.578], [6.243, 4.808, 25.506], [10.192, 3.058, 25.864], [0.987, 4.805, 25.5], [0.205, 8.453, 17.851], [9.567, 0.133, 17.063], [1.119, 5.79, 19.203], [4.987, 1.314, 23.927], [4.988, 8.308, 23.926], [7.391, 6.558, 25.92], [2.133, 6.558, 25.926], [3.804, 10.003, 22.288], [7.707, 8.307, 24.102], [10.235, 1.311, 23.908], [0.698, 3.909, 16.362], [1.394, 1.408, 20.482], [10.235, 8.312, 23.91], [9.036, 6.606, 22.256], [1.086, 10.108, 22.077], [6.244, 8.305, 25.504], [5.321, 8.442, 21.83], [7.391, 3.059, 25.922], [0.986, 8.309, 25.497], [1.623, 6.242, 16.618], [3.576, 10.061, 24.409], [4.947, 10.061, 25.881], [6.489, 7.916, 20.027], [2.132, 10.058, 25.93], [2.787, 2.943, 20.434], [1.054, 6.525, 21.814], [5.343, 1.325, 21.886], [6.259, 3.077, 21.69], [10.194, 6.559, 25.864], [4.947, 6.56, 25.886], [2.994, 3.136, 18.312], [5.189, 7.774, 18.506], [1.531, 8.447, 20.288], [2.566, 10.196, 20.618], [6.367, 6.092, 17.63], [2.714, 6.746, 20.442], [8.824, 3.059, 24.39], [10.13, 1.154, 21.645], [2.459, 1.31, 24.114], [10.235, 4.806, 23.912], [0.245, 5.547, 14.169], [2.462, 8.312, 24.116], [4.985, 4.813, 23.927], [1.223, 3.834, 21.158], [10.191, 10.064, 25.863], [7.706, 1.307, 24.111], [6.342, 10.134, 21.754], [7.758, 6.542, 20.698], [8.726, 2.271, 19.924], [6.397, 4.77, 18.353], [9.539, 6.117, 17.39], [3.871, 0.038, 17.336], [7.878, 8.846, 17.931], [4.721, 1.403, 17.648], [9.398, 9.151, 18.633], [3.685, 4.804, 20.437], [9.75, 10.45, 19.737], [0.42, 9.036, 15.194], [2.776, 10.387, 18.345], [8.947, 3.566, 19.25], [0.552, 5.425, 17.606], [1.931, 3.286, 13.957], [9.537, 3.12, 14.231], [3.812, 2.943, 15.9], [2.234, 0.148, 13.136], [8.921, 4.823, 20.227], [4.113, 2.838, 17.356], [4.084, 8.54, 20.187], [3.453, 0.189, 15.882], [4.047, 1.274, 20.359], [7.736, 3.948, 18.196], [9.113, 10.019, 22.259], [9.242, 7.937, 20.092], [5.347, 3.786, 17.76], [6.276, 5.076, 19.846], [8.317, 10.257, 11.168], [9.023, 0.26, 14.313], [0.443, 3.95, 14.612], [4.933, 9.439, 17.422], [10.242, 0.044, 15.449]]}, "structure_after_r2SCAN": {"cell_angstrom": [10.5, 10.5, 31.0], "elements": "O O O O O Si Si O O O O O O O Si O O Si O O O Si Si Si Si O O Si O O O Si O Si O O O O O O O Si O O O Si O Si O O Si Si O O Si O Si O O Si Si O O O Si O Si O O Si O Si Hf Hf Hf Hf Hf O O O O Hf O O Hf O Hf Hf Hf O O O O Hf O Hf O O O O O O O O O O O O O O O Hf Hf O Hf O Hf O O O Hf O Hf O O O O Hf O Hf O Hf Hf Hf O O O O O O O O O Hf O P O P O O Tc O O O O P Tc O O O O O P O O O O O O O O O O Tc O Tc", "tags": "11101111001111100001111010001011000001101101100001000001001011000110000121212121212221212211122211122221221121121221221211112211111121221221221111111111111111111111111111111111", "positions_angstrom": [[2.59, 8.115, 12.505], [2.452, 7.34, 10.044], [2.217, 4.508, 9.762], [6.349, 4.383, 5.548], [6.986, 9.049, 8.985], [3.095, 6.961, 11.49], [1.917, 4.26, 11.314], [4.71, 6.882, 11.358], [3.03, 7.819, 5.9], [0.044, 4.913, 8.279], [10.393, 0.319, 9.681], [8.143, 3.283, 11.88], [10.313, 3.438, 18.467], [6.91, 5.345, 11.235], [1.908, 9.519, 12.05], [4.617, 9.996, 6.069], [5.6, 1.878, 5.554], [1.66, 4.864, 8.335], [2.139, 3.711, 7.303], [2.51, 5.563, 12.057], [7.185, 7.88, 11.271], [6.778, 3.755, 11.143], [2.464, 8.764, 9.239], [7.954, 4.515, 5.812], [6.201, 6.688, 10.769], [3.749, 8.804, 8.249], [10.024, 2.492, 7.234], [2.183, 3.877, 5.682], [6.627, 3.105, 9.647], [4.959, 3.397, 7.628], [0.275, 9.536, 11.951], [9.612, 3.052, 11.258], [3.728, 3.622, 5.252], [8.817, 10.15, 5.949], [9.662, 0.844, 5.217], [1.021, 2.878, 5.086], [1.15, 9.013, 8.247], [5.412, 3.437, 11.928], [6.239, 6.588, 9.144], [2.187, 6.271, 7.74], [0.329, 4.08, 11.648], [4.247, 2.348, 11.643], [5.723, 0.973, 8.027], [9.383, 8.448, 9.658], [2.481, 9.82, 10.515], [6.803, 7.678, 8.099], [1.872, 5.429, 5.273], [10.202, 9.527, 8.731], [5.679, 7.827, 6.93], [4.34, 1.423, 12.969], [5.149, 3.364, 6.0], [10.038, 2.383, 5.606], [9.385, 9.998, 7.45], [8.171, 4.303, 7.428], [5.798, 0.552, 6.445], [4.432, 1.896, 10.069], [9.48, 3.697, 8.176], [8.848, 3.365, 5.066], [10.102, 1.63, 11.848], [4.233, 8.568, 6.735], [7.941, 8.924, 10.304], [9.368, 3.102, 9.662], [7.244, 10.468, 6.065], [8.555, 5.945, 5.296], [9.135, 7.288, 6.015], [2.737, 2.935, 11.66], [5.414, 2.355, 8.836], [8.223, 7.359, 7.374], [0.26, 7.228, 6.193], [1.817, 6.752, 6.228], [8.934, 8.699, 5.214], [9.886, 0.174, 11.217], [1.144, 0.942, 25.676], [5.289, 4.344, 22.011], [3.738, 2.693, 24.591], [0.19, 8.023, 21.969], [8.986, 6.192, 24.568], [3.883, 2.672, 22.474], [2.622, 4.441, 24.296], [6.514, 6.093, 22.252], [7.867, 4.443, 24.283], [3.061, 1.241, 14.478], [5.109, 2.697, 26.065], [7.551, 9.687, 26.101], [6.403, 0.941, 25.687], [9.557, 2.649, 22.501], [3.739, 6.194, 24.588], [10.454, 4.488, 22.051], [8.984, 9.692, 24.567], [2.295, 2.69, 26.112], [1.103, 1.265, 15.49], [3.97, 6.37, 22.372], [3.723, 6.314, 18.753], [6.404, 4.442, 25.685], [10.353, 2.692, 26.043], [1.148, 4.44, 25.678], [0.228, 8.285, 17.928], [9.709, 0.062, 17.308], [1.194, 5.539, 19.355], [5.148, 0.949, 24.106], [5.149, 7.943, 24.104], [7.552, 6.193, 26.099], [2.294, 6.193, 26.105], [3.954, 9.641, 22.459], [7.868, 7.942, 24.28], [10.396, 0.946, 24.086], [1.002, 3.876, 16.486], [1.56, 1.076, 20.747], [10.396, 7.946, 24.088], [9.173, 6.248, 22.401], [1.242, 9.734, 22.268], [6.405, 7.94, 25.683], [5.459, 8.076, 21.997], [7.552, 2.694, 26.101], [1.147, 7.944, 25.676], [1.5, 6.298, 16.823], [3.737, 9.696, 24.588], [5.108, 9.696, 26.06], [6.595, 7.528, 20.144], [2.293, 9.693, 26.109], [2.926, 2.604, 20.603], [1.195, 6.168, 22.008], [5.47, 0.946, 22.054], [6.39, 2.702, 21.883], [10.354, 6.194, 26.042], [5.108, 6.194, 26.064], [3.127, 2.755, 18.49], [5.231, 7.422, 18.653], [1.648, 8.091, 20.462], [2.706, 9.838, 20.789], [6.409, 5.729, 17.799], [2.837, 6.382, 20.643], [8.985, 2.693, 24.568], [10.301, 0.804, 21.853], [2.62, 0.945, 24.293], [10.396, 4.441, 24.09], [0.633, 5.462, 14.259], [2.623, 7.946, 24.295], [5.146, 4.447, 24.105], [1.31, 3.568, 21.131], [10.352, 9.698, 26.042], [7.867, 0.942, 24.29], [6.481, 9.761, 21.923], [7.873, 6.189, 20.846], [8.921, 1.977, 20.007], [6.5, 4.411, 18.52], [9.507, 5.912, 17.704], [3.922, -0.319, 17.445], [7.955, 8.81, 18.175], [4.816, 1.016, 17.77], [9.495, 8.902, 18.868], [3.836, 4.457, 20.626], [9.957, 10.172, 19.946], [0.439, 9.024, 15.346], [2.858, 10.045, 18.494], [9.096, 3.275, 19.337], [0.569, 5.291, 17.774], [2.159, 3.128, 14.049], [9.758, 3.146, 14.36], [3.947, 2.63, 16.067], [2.19, 0.047, 13.238], [9.071, 4.502, 20.356], [4.235, 2.467, 17.521], [4.204, 8.178, 20.358], [3.484, -0.119, 16.001], [4.185, 0.91, 20.521], [7.854, 3.638, 18.321], [9.271, 9.654, 22.422], [9.349, 7.631, 20.238], [5.477, 3.38, 17.968], [6.418, 4.689, 20.02], [8.304, 10.251, 11.164], [9.058, 0.353, 14.618], [0.724, 3.865, 14.726], [4.95, 9.047, 17.509], [10.32, 0.043, 15.68]]}, "run_times": ["melt and quench of 2 cells with the learned potential PET-MAD, 64 runs (176 atoms): 3,109 to 8,227 s each on 4 vCPUs (AMD EPYC, Intel Xeon).", "r²SCAN relaxation, 126 runs (176 atoms): 161 to 2,006 s each on 16 vCPUs (AMD EPYC, Intel Xeon).", "HSE06 single point, 3 runs (176 atoms): 823 to 1,023 s each on 16 vCPUs (AMD EPYC)."]}